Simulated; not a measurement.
{"formula": "Be3Al2Si6O18", "space_group": "P6/mcc", "property": "the electronic and static permittivities, Born charges and optical vibrations at Γ", "method": {"name": "the dielectric response, starting from the crystal as relaxed in PBE", "program": "our DFT code", "run_in": "PBE", "as_run": ["Our DFT code calculated the response to a field and the vibrations at Γ by perturbation theory in PBE, for the relaxed crystal."], "by_quantity": ["birefringence: PBE, of the electrons alone, at long wavelengths; in size", "refractive index: PBE, of the electrons alone, at long wavelengths"], "in_general": "Perturbation theory gives the electronic permittivity and, except in most magnets, the Born charges. Where it can't take the ground state's functional, another stands in. Harmonic vibrations give the ions' part. Against measurements, r²SCAN's electronic permittivity was typically 5% off (HSE06's 2%), at worst 31% high or 66% low, and the top frequency 3%. Across 120 crystals, r²SCAN's static permittivity was typically 4% off below 20, and 21% above. Our DFT code gives the electrons' response and force constants. A repeat uses VASP. Our own scripts take slopes where runs give only forces or Berry phases, impose symmetry and sum rules, find the modes, and apply Gonze and Lee's formulas."}, "notes": ["Our DFT code calculated the response to a field and the vibrations at Γ by perturbation theory in PBE, for the relaxed crystal."], "values": {"electronic_permittivity": 2.54, "static_permittivity": 5.6, "refractive_index": 1.592, "birefringence": 0.004, "lowest_optical_vibration_at_Γ_in_cm⁻¹": 129, "highest_vibration_at_Γ_without_the_longitudinal_shift_in_cm⁻¹": 1211, "highest_vibration_at_Γ_with_the_longitudinal_shift_in_cm⁻¹": 1246}, "structure": {"cell": {"a": 9.305, "c": 9.278}, "sites": [["Be", "6f", 0.5, 0, 0.25], ["Al", "4c", "1/3", "2/3", 0.25], ["Si", "12l", 0.115, 0.3873, 0], ["O", "12l", 0.0739, 0.7645, 0], ["O", "24m", 0.1447, 0.4984, 0.1457]], "relaxed_in": "PBE", "starting_structure": "a measured one from the Crystallography Open Database"}, "notes_on_the_results": {"notes": ["Electronic permittivity ε∞, with the ions held: 2.54 in the plane of a and b and 2.53 along c, with a mean of 2.54. Well below the gap and above the vibrations, the mean gives a refractive index of 1.592, and the birefringence is 0.004, with the lower index for a field along c.", "Born charges in e, as means over directions: Be +1.89 (principal values +1.29, +2.15 and +2.23), Al +3.06, Si +3.37 (principal values +3.03, +3.10 and +3.98), O1 −1.79 (principal values −3.32, −1.03 and −1.03), O2 −1.77 (principal values −2.42, −1.81 and −1.08).", "Static permittivity, with the ions free and the cell held: 5.53 in the plane of a and b and 5.80 along c, with a mean of 5.62. Of the 3.08 that the ions add to the mean, 0.81 comes from the vibration at 462 cm⁻¹ (kinetic energy 63% O, 18% Al and 17% Si), 0.28 from that at 875 cm⁻¹ (55% O and 44% Si) and 0.28 from that at 402 cm⁻¹ (67% O, 18% Be and 12% Si). The lowest vibration that adds 0.1 or more is at 245 cm⁻¹ (66% O and 16% Al), and adds 0.12. The polar vibrations' mean frequency, weighted by what each adds and taken over inverse squares, is 474 cm⁻¹. That leaves out those under 245 cm⁻¹, which together add only 0.08.", "Optical vibrations at Γ, without the longitudinal shift, run from 129 to 1211 cm⁻¹, and number 171. The lowest one's kinetic energy is 81% O and 10% Al, and the highest one's 80% O and 16% Si. With the field that a long polar wave brings, the highest frequency in any direction is 1246 cm⁻¹, and that vibration's kinetic energy is 71% O and 27% Si."]}, "run_times": {"this_calculation": ["Our DFT code, PBE DFPT Γ-point phonons, permittivity and Born charges with their ground state (58 atoms, 3×3×3 k-mesh): 4.8 min on 16 vCPUs (AMD EPYC)."]}}